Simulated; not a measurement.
{"formula": "BiInGa2S6", "space_group": "C2/c", "property": "band gap", "method": {"name": "HSE06, without phonons or spin–orbit coupling, but for the values that name the coupling", "program": "dft", "known_error": "In our tests on 150 semiconductors to which it gave 1 to 4 eV, HSE06 missed the measured gap by 0.3 eV on average, and was up to about 1 eV too narrow in ionic ones."}, "notes": ["The change that spin–orbit coupling makes to the gap is from HSE06 made self-consistent with it.", "In our tests on 16 gaps under 4 eV, HSE06 with the coupling was 0.2 eV narrower than measured on average, and it can be 1 eV narrower in an ionic crystal.", "Coordinates of k are in the reciprocal axes of the conventional cell."], "structure": {"cell": {"a": 12.255, "b": 11.786, "c": 6.571, "beta": 101.11}, "sites": [["Bi", "4e", 0, 0.1015, 0.25], ["In", "4e", 0, 0.7144, 0.25], ["Ga", "8f", 0.188, 0.4134, 0.2956], ["S", "8f", 0.1214, 0.101, 0.6548], ["S", "8f", 0.1275, 0.2582, 0.1032], ["S", "8f", 0.1397, 0.4225, 0.6164]], "relaxed_in": "r²SCAN", "starting_structure": "a calculated one from the Alexandria database"}, "values": {"band_gap_eV": 2.17, "gap_type": "indirect", "valence_top_at": "zone-boundary point k = (1, 0, 0)", "conduction_bottom_at": "Γ", "least_direct_gap_eV": 2.52, "least_direct_gap_at": "zone-boundary point k = (1, 0, 0)", "band_gap_with_spin_orbit_eV": 2.06, "least_direct_gap_with_spin_orbit_eV": 2.25}, "ground_state": {"method": "r²SCAN", "program": "dft", "energy_above_hull_meV_per_atom": 46, "band_gap_eV": 1.75, "band_gap_with_spin_orbit_eV": 1.69, "magnetic_order": "none"}, "run_times": {"this_property": ["HSE06 single point with band energies, 2 runs (20 atoms): 15 s (8 k-points, bands at 1 k-point) and 31 s (24 k-points, bands at 6 k-points) on 16 vCPUs (AMD EPYC).", "HSE06+SOC single point with band energies (20 atoms, 8 k-points, bands at 1 k-point): 60 s on 32 vCPUs (AMD EPYC).", "Together these used 44 vCPU-minutes."]}}